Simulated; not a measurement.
{"material": "amorphous Si₅₆Ge₂₄Mg₂₀ oxide", "nominal_atomic_percent": {"Ge": 8.57, "Mg": 7.14, "O": 64.29, "Si": 20.0}, "how_its_cells_were_made": "The learned potential PET-MAD-S 1.6 cooled 6 melts of about 100 atoms (starting temperature 3800 to 4300 K) at 83 to 94 K/ps, with its pressure corrected to DFT's, to 45% of their starting temperature, and then to 300 K in a few ps. VASP, in r²SCAN+rVV10 without spin, then relaxed each glass's atoms and volume at 0 K. Springs kept the hot anions from pairing. So fast a quench leaves more disorder than a real glass has, and the composition may really crystallise or unmix.", "cell": "Number 1 of 6. One cell's values scatter about the glass's.", "atoms_in_the_cell": {"Ge": 9, "Mg": 7, "O": 65, "Si": 20}, "structure": {"method": "A learned potential's quench, last relaxed in r²SCAN+rVV10 by our DFT code.", "cubic_cell_side_angstrom": 11.217, "positions_angstrom": {"Ge": [[2.52, 8.48, 4.5], [6.11, 2.24, 5.13], [2.74, 3.39, 2.19], [2.67, 10.67, 3.04], [4.48, 6.41, 4.92], [1.64, 7.94, 9.57], [7.92, 4.08, 3.24], [6.02, 4.9, 9.54], [1.46, 1.36, 5.61]], "Mg": [[10.96, 10.15, 4.15], [8.4, 1.72, 9.84], [10.01, 0.06, 7.34], [6.29, 7.27, 7.24], [3.47, 6.28, 7.63], [7.39, 10.27, 8.17], [0.41, 9.27, 1.24]], "O": [[8.24, 10.96, 6.54], [8.38, 5.24, 4.43], [2.12, 9.13, 10.89], [3.21, 6.99, 3.88], [10.75, 4.44, 7.26], [9.56, 2.02, 8.29], [6.88, 0.82, 8.8], [1.22, 0.39, 4.2], [9.26, 2.97, 3.33], [3.5, 9.93, 4.45], [3.03, 3.08, 9.9], [2.14, 0.77, 9.02], [3.42, 7.76, 8.99], [6.15, 3.17, 9.29], [9.25, 10.23, 8.84], [7.58, 7.3, 5.89], [8.03, 7.41, 3.15], [3.51, 0.29, 0.07], [8.77, 3.2, 10.99], [0.42, 7.38, 10.82], [6.61, 2.61, 6.76], [4.74, 9.3, 10.63], [2.59, 0.42, 6.51], [1.45, 6.22, 8.45], [0.0, 1.68, 6.57], [1.0, 1.84, 11.16], [1.33, 9.1, 3.32], [1.93, 3.04, 5.43], [0.81, 8.92, 8.37], [8.22, 11.0, 10.99], [4.15, 2.7, 1.03], [4.54, 7.41, 6.32], [7.6, 4.66, 1.65], [10.79, 10.32, 11.1], [9.4, 0.51, 4.28], [3.46, 4.13, 3.53], [1.85, 8.15, 6.07], [3.76, 4.97, 5.87], [9.95, 9.29, 2.62], [6.47, 3.29, 3.81], [6.06, 8.78, 8.43], [10.05, 6.25, 9.05], [5.95, 6.12, 4.09], [10.94, 9.8, 6.13], [3.91, 10.22, 8.26], [7.91, 9.65, 4.28], [9.16, 8.29, 10.64], [5.43, 5.77, 8.19], [1.42, 11.05, 1.71], [7.43, 5.45, 10.33], [5.9, 0.54, 0.91], [0.77, 2.97, 8.81], [4.38, 2.34, 5.24], [10.45, 1.14, 1.87], [9.61, 5.79, 0.36], [3.75, 0.92, 2.69], [7.95, 0.96, 2.17], [6.65, 0.67, 4.66], [7.38, 9.59, 1.75], [10.86, 7.1, 6.75], [4.47, 1.56, 7.96], [1.36, 2.43, 2.42], [2.54, 4.54, 0.89], [3.6, 9.62, 1.83], [4.73, 4.99, 10.75]], "Si": [[0.75, 1.27, 1.42], [7.51, 6.62, 4.48], [3.31, 0.44, 7.94], [6.02, 2.0, 8.16], [10.07, 6.93, 10.53], [1.72, 2.12, 9.76], [8.4, 4.67, 0.21], [9.45, 9.91, 10.4], [9.28, 1.43, 2.9], [3.4, 3.59, 5.08], [8.39, 8.95, 2.89], [0.45, 8.53, 6.81], [3.65, 3.91, 11.1], [3.46, 9.85, 0.25], [10.79, 2.86, 7.73], [4.58, 8.99, 9.05], [7.35, 11.08, 1.15], [11.1, 5.93, 7.86], [8.0, 11.06, 4.99], [4.4, 1.01, 1.21]]}}, "density": {"method": "The volume that VASP's r²SCAN+rVV10 gave after the learned potential's quench.", "known_error": "It was 4% from the measured density (root mean square) in 45 oxide glasses and dense films.", "g_per_cm3": 2.85}, "thermal_conductivity": {"method": "Calculated by the harmonic theory of Allen and Feldman, in r²SCAN+rVV10 without spin, by our plane-wave PAW DFT code. That relaxed the cell's atoms again at its volume, to 0.003 eV/Å, and found its force constants by perturbation theory, at 500 eV and Γ. They were interpolated to 4×4×4 wavevectors, with the long-ranged forces of the Born charges. A mode's diffusivity sums its couplings to the others by the heat flux, and we gave that sum's delta function a Gaussian's standard deviation of 1.4 meV, which is four spacings of the lower half of the modes. The modes have Bose–Einstein statistics, and the structure is frozen at every temperature. Anharmonicity, the long free paths of sound waves, any electrons' heat and a film's interfaces are left out.", "known_error": "It usually reads low, and it failed its check on films. For about 55 bulk oxide glasses at room temperature, it gave a median 0.8 of the measured value, and 0.65 to 1.1 for eight in ten. About a quarter of those were measured as diffusivities, which we multiplied by our own heat capacities. For 19 oxide and nitride films the median was 0.8 too, but that range was 0.5 to 1.6, and it predicted the changes between one laboratory's films no better than assuming none. In–Zn and In–Ga–Zn oxides read 0.45 to 0.75, and no oxide of Hf or Zr could be checked. Other temperatures are nearly unchecked, and the cold values can be much lower still, as Si₃N₄'s was at 100 K.", "at_300_k_w_per_m_k": 0.731, "along_x_y_and_z_at_300_k_w_per_m_k": [0.673, 0.758, 0.762], "by_temperature_w_per_m_k": {"100 K": 0.391, "150 K": 0.53, "200 K": 0.622, "250 K": 0.685, "300 K": 0.731, "400 K": 0.793, "500 K": 0.83, "600 K": 0.855}}, "dielectric_response": {"method": "Perturbation theory in r²SCAN+rVV10 by our DFT code, on a shifted 2×2×2 mesh, with the ions' part from the harmonic modes at Γ. One soft mode can dominate that part in a cell.", "known_error": "These weren't themselves checked against measurements. In 356 oxide cells both constants were a median 2% above those of a method in VASP, whose static constant erred by about 25% against measured oxides. That one was 1.6 to 1.8 times too high for five of nine films with much La or Zr, and only 0.4 to 0.6 of the four highest measured constants, those of Nb₂O₅, SrTa₂O₆, LaLuO₃ and a bismuth borate.", "electronic_dielectric_constant": 2.43, "static_dielectric_constant": 5.63, "mean_born_charges_e": {"Ge": 3.21, "Mg": 2.04, "O": -1.64, "Si": 3.16}}, "run_times": ["r²SCAN+rVV10 relaxation, perturbation theory with a field and Allen–Feldman sums in our DFT code (101 atoms): 499 s on 16 vCPUs (AMD EPYC)."]}